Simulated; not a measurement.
{"formula": "CaAl2Te4", "space_group": "P4/nbm", "property": "point defect", "of": {"defect": "Al vacancy", "site": ["Al", "2d", 0.75, 0.25, 0.5]}, "method": {"name": "HSE06 supercell at one k-point, with the atoms held where r²SCAN+rVV10 left them after a search in PBEsol, and corrected for its size", "program": "VASP 6.6.1, with our DFT code for the band gap and the permittivities, and pydefect 0.10.1 for the correction", "known_error": "This sort of defect wasn't checked systematically, but donors' levels deeper than 0.1 eV were 0.3 eV from measured ones on average, and anion vacancies' 0.5 eV; it binds localised holes less deeply than our study in r²SCAN, by up to 2 eV in the widest gaps."}, "notes": ["Charges from +1 to −3 were calculated, in a supercell of 56 atoms whose images lie 13.2 Å apart. There, at one mean-value k-point, away from Γ, VASP relaxed 32 defect structures with PBEsol, and then, with r²SCAN+rVV10, the best at each charge that the defect held. A relaxation stops, often at its first step in the second functional, once it is predicted to gain under 4 meV more in the first or 8 meV in the second, and that gain is counted. One that runs out of steps may have up to 50 meV left. The size correction (after Kumagai and Oba) uses a static permittivity of 12.2 to 12.9 by axis. Of two sites it is on the one that is lowest at a charge of −3, by 0.42 eV in PBEsol. Its other charges were started only there, and on another site its levels may differ.", "The remaining notes are on the crystal's structure and ground state.", "The gap in r²SCAN+rVV10 is typically 20 to 30% too narrow, by our tests.", "With spin–orbit coupling a gap in r²SCAN+rVV10 is usually too narrow, so it needn't be nearer the real one than the gap without."], "caution": "Some of these results are doubtful; see the notes after them.", "values": {"stable_charges": null, "transition_levels": null}, "structure": {"origin_choice": 2, "cell": {"a": 8.08, "c": 6.703}, "sites": [["Ca", "2a", 0.25, 0.25, 0], ["Al", "2c", 0.75, 0.25, 0], ["Al", "2d", 0.75, 0.25, 0.5], ["Te", "8m", 0.0725, 0.9275, 0.2474]], "relaxed_in": "r²SCAN+rVV10", "starting_structure": "a calculated one, made by putting other elements into a structure from the Materials Project or the Crystallography Open Database and relaxing it with the learned potential PET-OMat"}, "ground_state": {"method": "r²SCAN+rVV10", "program": "our DFT code", "energy_above_hull_meV_per_atom": 7, "magnetic_order": "none"}, "notes_on_the_results": {"notes": ["VASP then ran HSE06 on five of the defect's structures and on the perfect cell, with the atoms held. Those are the states that were stable in r²SCAN or might become so, and the hybrid hasn't tested any other charge. The valence-band top is the perfect cell's highest level, moved by r²SCAN's step from its k-point to the true top, and the gap of 2.0 eV is HSE06's by our DFT code. These values leave out spin–orbit coupling, which narrows the ground state's gap by 0.12 eV.", "Its levels in HSE06 aren't settled, since not every run finished soundly.", "Counting from the valence-band top, the study from r²SCAN+rVV10's energies, in the same gap, has (+1/−1) unsettled at 0.72 eV; (−1/−2) unsettled at 1.12 eV; (−2/−3) at 1.33 eV. That study's energy at a charge of −2 isn't plain r²SCAN's, whose self-interaction tends to spread a carrier. The trapped hole's energy is taken from its orbital, as calculated in the same structure without that carrier.", "These further numbers aren't settled. By HSE06's own states, at +1, −1, −2 and −3, (+1/−1) lies 0.78 eV above the valence-band top, the metastable (−2/−3) lies 0.84 eV below the conduction-band bottom and (−1/−3) lies 0.69 eV below the conduction-band bottom."]}, "run_times": {"this_property": ["Our DFT code, r²SCAN single point, 2 runs (14 atoms): 10 s (24 k-points) and 15 s (96 k-points) on 4 vCPUs (AMD EPYC).", "Our DFT code, r²SCAN single point with band energies (14 atoms, 24 k-points, bands at 53 k-points): 12 s on 16 vCPUs (AMD EPYC).", "Our DFT code, r²SCAN single point with band energies (14 atoms, 24 k-points, bands at 28 k-points): 20 s on 4 vCPUs (AMD EPYC).", "Our DFT code, HSE06 single point with band energies (14 atoms, 36 k-points, bands at 1 k-point): 53 s on 16 vCPUs (AMD EPYC).", "Our DFT code, r²SCAN single point with band energies (14 atoms, 54 k-points, bands at 4 k-points): 14 s on 4 vCPUs (Intel Xeon).", "Our DFT code, r²SCAN DFPT Γ-point phonons, permittivity and Born charges with their ground state (14 atoms, 36 k-points, further k-points of its own for the field's response): 1.8 min on 16 vCPUs (Intel Xeon).", "pydefect, finite-size charge corrections, 45 runs: 1 to 5 s each on 4 vCPUs, summing to 2.2 min.", "Its runs, timed or not, include those on the perfect crystal, and the semilocal search for the defect's structures."]}}